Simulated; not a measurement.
{"formula": "FeV(PO4)2F2", "space_group": "P-1", "property": "relaxed structure and formation energy", "method": {"name": "r²SCAN+U (U = 2.5 eV on Fe and 1 eV on V)", "program": "dft", "known_error": "On oxides and halides with a U in our tests, it missed measured formation enthalpies by 0.03 eV per atom and volumes by 1% on average. Its competing phases and elements may have used any of our builds. Put on one zero, their energies agreed within 0.13 meV per atom in nine of ten, but about one magnetic run in fifty ended in another state."}, "notes": ["A learned potential took the relaxation's first steps, and DFT finished it. No distortion of lower symmetry was looked for, except any that an order of spins or orbitals brings, so the crystal may be unstable against one.", "The hull is built from a list of measured and predicted phases of these elements, in the same method. Most of those were relaxed by a learned potential and then loosely by DFT, which in a few left the potential's cell as it was.", "The energies of the metals with a U, and of O₂, F₂ and Cl₂, each have a shift that is fitted to measured formation enthalpies.", "In our tests on fluorides of Cr and Co, the method favoured the metal's higher valence by about 0.2 eV per metal atom, which bears on the energy above the hull.", "A label such as O1 counts that element's sites, in the structure's order.", "Its gap is called direct or indirect in the zone of the magnetic cell, which is twice as large as the crystal's primitive cell and folds its bands.", "In our tests on oxides, the gap in r²SCAN with a U missed measured ones by 0.5 eV on average, and was about as often too wide as too narrow.", "r²SCAN+U can choose the wrong magnetic order, or give one to a crystal that really has none."], "structure": {"cell": {"a": 4.977, "b": 5.143, "c": 7.241, "alpha": 69.37, "beta": 70.36, "gamma": 87.84}, "sites": [["Fe", "1a", 0, 0, 0], ["V", "1h", 0.5, 0.5, 0.5], ["P", "2i", 0.1336, 0.3692, 0.2484], ["O", "2i", 0.1387, 0.1248, 0.1794], ["O", "2i", 0.1633, 0.6486, 0.5766], ["O", "2i", 0.1843, 0.6525, 0.0759], ["O", "2i", 0.3612, 0.3373, 0.3566], ["F", "2i", 0.3587, 0.1873, 0.7445]], "relaxed_in": "r²SCAN+U (U = 2.5 eV on Fe and 1 eV on V)", "before_relaxation": {"source": "a calculated one from the Alexandria database", "space_group": "P-1", "cell": {"a": 5.074, "b": 5.237, "c": 7.371, "alpha": 70.01, "beta": 70.7, "gamma": 89.23}, "sites": [["Fe", "1a", 0, 0, 0], ["V", "1h", 0.5, 0.5, 0.5], ["P", "2i", 0.1264, 0.3792, 0.2464], ["O", "2i", 0.1393, 0.1441, 0.1693], ["O", "2i", 0.1705, 0.6508, 0.5822], ["O", "2i", 0.1797, 0.6633, 0.0824], ["O", "2i", 0.3485, 0.3463, 0.3562], ["F", "2i", 0.3537, 0.1845, 0.7413]]}}, "values": {"formation_energy_eV_per_atom": -2.373, "energy_above_hull_meV_per_atom": 41, "band_gap_eV": 1.6, "gap_is_direct": false, "least_direct_gap_eV": 1.65, "density_g_per_cm3": 3.42, "volume_Å3_per_atom": 11.62, "magnetic_order": "antiferromagnetic", "kind_of_order_is_decided_in_this_method": true, "net_moment_μB_per_formula_unit": 0.0, "dimensions_of_bonding": 3, "is_polar": false, "nearest_neighbours_Å": {"P–O": 1.5, "V–O": 1.81, "V–F": 1.86, "Fe–O": 1.95}, "neighbours": {"Fe": "4 O (2 at 1.95 and 2 at 1.96 Å) and 2 F at 2.05 Å [FeO₄F₂ octahedron]", "V": "4 O (2 at 1.81 and 2 at 1.84 Å) and 2 F at 1.86 Å [VO₄F₂ octahedron]", "P": "4 O at 1.50 to 1.57 Å", "O1 and O3": "1 P at 1.50 to 1.51 Å and 1 Fe at 1.95 to 1.96 Å (P–O–Fe 141°)", "O2 and O4": "1 P at 1.55 to 1.57 Å and 1 V at 1.81 to 1.84 Å (P–O–V 141 to 148°)", "F": "1 V at 1.86 Å and 1 Fe at 2.05 Å (V–F–Fe 144°)"}, "shortest_distances_of_other_pairs_Å": {"Fe–V": 3.71}, "lowest_mixture_of_other_formulas": [{"formula": "VO(PO4)", "space_group": "P4/n", "share_of_atoms": 0.5, "formation_energy_eV_per_atom": -2.397, "structure_is_from": "the Materials Project"}, {"formula": "FeP3O9", "space_group": "Cc", "share_of_atoms": 0.309, "formation_energy_eV_per_atom": -2.302, "structure_is_from": "the Materials Project"}, {"formula": "FeF3", "space_group": "R-3c", "share_of_atoms": 0.191, "formation_energy_eV_per_atom": -2.638, "structure_is_from": "the Materials Project"}], "energy_above_that_mixture_meV_per_atom": 41}, "notes_on_the_results": {"notes": ["Through its 4 O and 2 F, Fe shares corners with 2 V and 4 P. Through its 4 O and 2 F, V shares corners with 2 Fe and 4 P. Through its 4 O, P shares corners with 2 Fe and 2 V.", "The formation energy is relative to Fe's fitted energy, V's fitted energy, black P (measured enthalpies usually start from red P or else from white P, which lies higher), O₂'s fitted energy and F₂'s fitted energy.", "Another structure of this formula, one from the Materials Project in space group P-1 too, lies 5 meV per atom above the crystal, which counts as a tie, and its volume is about 3% larger.", "Occupations of the d shells' natural orbitals, out of 1 for each spin, with U = 2.5 eV on Fe and 1 eV on V: Fe, majority 0.99 × 5 and minority 0.24, 0.16, 0.10 × 2, 0.07; V, 0.37, 0.32, 0.29, 0.27, 0.25 in both spins."]}, "run_times": {"relaxation_and_ground_state": ["The learned potential PET-OMat, first guess at the structure, which DFT may not use (14 atoms): 14 s on 4 vCPUs (AMD EPYC).", "r²SCAN+U single point, 12 runs (spin-polarised): from 7 s (14 atoms, 72 k-points) to 29 s (28 atoms, 120 k-points) on 16 vCPUs (AMD EPYC), summing to 2.3 min.", "r²SCAN+U single point, 5 runs (14 atoms, light settings): from 8 s (48 k-points) to 14 s (48 k-points, spin-polarised) on 4 vCPUs (AMD EPYC), summing to 60 s.", "r²SCAN+U relaxation (14 atoms, 72 k-points, spin-polarised, 7 steps): 18 s on 16 vCPUs (AMD EPYC).", "r²SCAN+U single point with band energies, 3 runs (28 atoms, 120 k-points, spin-polarised): from 33 s (bands at 30 k-points) to 57 s (bands at 140 k-points) on 16 vCPUs (AMD EPYC), summing to 2.1 min.", "Together these used 81 vCPU-minutes."]}}